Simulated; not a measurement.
{"formula": "TeO3", "space_group": "R-3c", "property": "pair of antisites", "of": {"defect": "O and Te on each other's sites", "ends_as": "another defect, in which an exchanged atom lies far from the site that it was given", "charge": 0}, "method": {"name": "r²SCAN supercell, relaxed in a fixed cell", "program": "dft", "known_error": "It wasn't checked against measurement; in seven tests a larger cell changed it by up to 0.34 eV, and may change it by more where the two atoms aren't neighbours or leave their sites."}, "notes": ["Two nearby atoms of unlike elements, from among O and Te, were exchanged in a supercell of 96 atoms that repeats every 10.4 Å, and all atoms were relaxed in the fixed cell.", "Only the neutral defect was calculated, though in a crystal with a gap a charged one may cost less.", "The values leave out spin–orbit coupling.", "The remaining notes are on the crystal's structure and ground state.", "The gap in r²SCAN is typically 20 to 30% too narrow, by our tests."], "caution": "Some of these results are doubtful; see the notes after them.", "structure": {"cell": {"a": 4.945, "c": 13.079}, "sites": [["Te", "6b", 0, 0, 0], ["O", "18e", 0.3644, 0, 0.25]], "relaxed_in": "r²SCAN", "starting_structure": "a measured one from the Crystallography Open Database"}, "values": {"energy_to_exchange_two_nearby_atoms_eV": 9.4}, "ground_state": {"method": "r²SCAN", "program": "dft", "energy_above_hull_meV_per_atom": 0, "magnetic_order": "none"}, "notes_on_the_results": {"notes": ["The cheapest pair that stays exchanged is O–Te (3.73 Å), whose exchange takes 9.40 eV.", "The exchanged Te ends 1.9 Å from the site that it was given, so the energy is that of what the swap turns into, and not of a plain pair of antisites. The distances that shorten by 0.4 Å or more, to under 3.6 Å, are 1 O–Te from 4.02 to 1.90 Å, 1 O–Te from 2.84 to 1.92 Å, 1 O–Te from 2.69 to 1.98 Å, 2 O–O from 1.92 to 1.38 Å, 2 O–Te from 3.12 to 2.23 Å, 1 Te–Te from 3.55 to 3.08 Å and 10 more, which may include new bonds. Besides, 1 O and 1 Te move by 0.9 to 1.9 Å.", "The crystal's gap in r²SCAN is 1.96 eV, and the swap leaves 8.0 electrons in it, about 1.2 eV above the valence band (from 0.9 to 1.4 eV in this cell).", "A learned potential (PET-OMat) gave DFT its first guesses. It also pushed the atoms around this pair to look for other minima, and the lowest that it reached in that way led DFT to a higher form. Also relaxed: O–Te (3.55 Å) from a pushed guess, 0.09 eV higher; O–Te (3.55 Å) from its first guess, 0.13 eV higher; O–Te (3.73 Å) from a pushed guess, 0.25 eV higher. O–Te (1.92 Å) doesn't count, since on relaxing one of the two atoms goes back to its own site. The relaxation kept any symmetry that the pair has, which may be all that stops its atoms from going back."]}, "run_times": {"this_property": ["The learned potential PET-OMat, relaxations of a supercell with an antisite pair, 2 runs (96 atoms): 2.5 min (2 defect positions) and 2.5 min (1 defect position) on 16 vCPUs.", "r²SCAN relaxation in a fixed cell, 6 runs (96 atoms, 8 k-points): from 2.2 min (5 steps) to 21 min (44 steps) on 16 vCPUs (AMD EPYC), summing to 61 min.", "r²SCAN single point, 13 runs (96 atoms): from 54 s (18 k-points) to 12 min (8 k-points, spin-polarised) on 16 vCPUs, summing to 59 min.", "r²SCAN single point, 2 runs (8 atoms): 10 s (96 k-points) and 15 s (216 k-points) on 4 vCPUs (AMD EPYC).", "Together these used 33 vCPU-hours.", "Its runs, timed or not, include those on the perfect crystal."]}}